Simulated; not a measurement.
{"formula": "ZrFe4Ir", "space_group": "F-43m", "property": "magnetic ground state among collinear orders", "method": {"name": "r²SCAN", "program": "dft", "known_error": "On metals of V to Ni other than oxides and halides in our tests, it told rightly whether a magnet has a net moment or is an antiferromagnet in 82 of 96, made strong magnets' net moments 14% too large on average, and gave moments to 13 of 22 that have no magnetic order. Its competing phases and elements may have used any of our builds. Put on one zero, their energies agreed within 0.13 meV per atom in nine of ten, but about one magnetic run in fifty ended in another state."}, "notes": ["The moments are spins alone, and a site's is that within a sphere whose radius is about 0.4 of its atom's shortest bond.", "The values with spin–orbit coupling rest on a further run, with no atom moved and the spins started along c. All the others leave it out.", "Moments that are too large can reverse the polarisation's sign, as they do in iron.", "r²SCAN puts the magnetic metals Cr, Fe and Co too low in energy beside many of their compounds, so one that has been made can seem unstable, most of all where that element is among its competing phases.", "In our tests r²SCAN made most magnetic metals' net moments too large, a few by over half. A weak moment can be several times too large, and even a large one may not be real.", "The magnetic orders were compared without spin–orbit coupling, which is strong on Ir, and can change which is lowest."], "caution": "Some of these results are doubtful; see the notes after them.", "structure": {"cell": {"a": 6.899}, "sites": [["Zr", "4a", 0, 0, 0], ["Fe", "16e", 0.6245, 0.6245, 0.6245], ["Ir", "4c", 0.25, 0.25, 0.25]], "relaxed_in": "r²SCAN", "starting_structure": "a calculated one from the Alexandria database"}, "values": {"magnetic_order": "ferromagnetic", "kind_of_order_is_decided_in_this_method": true, "net_moment_μB_per_formula_unit": 10.64, "magnetisation_T": 1.51, "site_moments_μB": {"Zr": -0.41, "Fe": 2.73, "Ir": 0.85}, "spin_polarisation_at_fermi_level_percent": -41, "with_spin_orbit": {"sizes_of_spin_moments_μB": {"Zr": 0.39, "Fe": 2.74, "Ir": 0.84}, "net_spin_moment_μB_per_formula_unit": 10.73}, "without_it_on_the_same_k_points": {"sizes_of_spin_moments_μB": {"Zr": 0.4, "Fe": 2.75, "Ir": 0.87}, "net_spin_moment_μB_per_formula_unit": 10.79}, "list_of_orders": [{"order": "parallel spins", "energy_meV_per_magnetic_atom": 0}, {"order": "spins opposed in half of the Fe–Fe pairs at 2.43 Å and none at 2.45 Å", "energy_meV_per_magnetic_atom": 126}, {"order": "spins opposed in 2/3 of the Fe–Fe pairs at 2.43 Å and none at 2.45 Å", "energy_meV_per_magnetic_atom": 163}, {"order": "spins opposed in none of the Fe–Fe pairs at 2.43 Å and half at 2.45 Å", "energy_meV_per_magnetic_atom": 236}]}, "ground_state": {"method": "r²SCAN", "program": "dft", "energy_above_hull_meV_per_atom": 93}, "notes_on_the_results": {"notes": ["By their coarse meshes of k-points, the list's energies can be several meV off.", "The polarisation is averaged over about 0.1 eV, and is negative since it favours the minority spin.", "The opposed moments on Zr are too small to count in the order's name, and over 0.5 μB they would make it ferrimagnetic.", "This is the lowest state found from nine collinear starts. The list's distances and energies, per Fe, are from rougher runs with fewer k-points, on the structure relaxed from parallel spins. With the two compared states relaxed and with the full k-points, the best other state lies 119 meV per Fe higher. The list leaves out further states, from +261 up."]}}